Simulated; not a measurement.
{"material": "amorphous Si₅₅Mg₂₄La₂₁ oxide", "family": "silicate glasses and oxynitrides", "design": {"base": "Si", "second": "Mg", "second_percent": 24, "third": "La", "third_percent": 21, "fourth": null, "fourth_percent": 0, "nitrogen": 0}, "nominal_atomic_percent": {"La": 7.91, "Mg": 9.04, "O": 62.34, "Si": 20.72}, "method": "One cell of this glass, which learned potentials quenched from the melt and DFT then relaxed. One cell's values scatter about the glass's. Springs kept the hot anions from pairing. So fast a quench leaves more disorder than a real glass has, and the composition may really crystallise or unmix. VASP then calculated the cells in r²SCAN+rVV10 at one k-point, without spin. A cell counts as relaxed if no force is over 0.15 eV/Å. A learned potential proposes how the ions follow a strain or a field, and directions in which it slides are pinned. That can leave one cell's modulus a fifth too high. The moduli are Voigt's averages, an upper bound. Neighbours are counted within 1.32 times the cation's usual distance to its three nearest anions, and their means are over the cations. The mean bond length averages each kind of bond's median. The formation energy is from the elements' crystals and molecules, whose runs had their own cutoff and k-meshes, with no correction. The electrons' responses are plain r²SCAN's. The spectrum is of independent electrons on a finer mesh, with the empty bands raised by HSE06's shift. Tauc's line is fitted where α is 30,000 to 200,000 per cm, and no gap is given where it ends well below the cells' lowest transitions. The index is at 633 nm, from ε∞ in a finite field, with that spectrum's dispersion.", "check_against_measurements": {"summary": "Against measurements on dense films and bulk glasses of oxides and oxynitrides, this method's mean error, and its root-mean-square error in a change, were: density 1% low and 5% (45 cases); Young's modulus 18% low and 21% (29 cases); index 1% high and 3% (34 cases); dielectric constant κ 3% low and 37% (76 cases); Tauc gap 13% low and 23% (31 cases, and 1 with no value). Over amorphous materials of all sorts, they were 1% high and 2% for 50 bond lengths, and 1% high and 13% for 53 coordination numbers. No formation energy or thermal conductivity was compared.", "properties": {"density": {"bar": "met", "least_change_taken_as_resolved": "12%"}, "Young's modulus": {"bar": "missed, with an error in a change of 21% (23% among films), against a bar of 11% and 64% for predicting no change", "least_change_taken_as_resolved": "26%"}, "refractive index": {"bar": "missed, with an error in a change of 4.1% among films, against a bar of 3.5% and 19% for predicting no change", "least_change_taken_as_resolved": "7%"}, "dielectric constant κ": {"bar": "missed, with an error in a change of 37% (45% among films), against a bar of 15% and 90% for predicting no change", "least_change_taken_as_resolved": "45%"}, "Tauc gap": {"bar": "missed, with an error in a change of 23%, against a bar of 9% and 39% for predicting no change", "least_change_taken_as_resolved": "26%"}, "mean bond length": {"bar": "missed, with an error in a change of 2.7% among films, against a bar of 2% and 22% for predicting no change", "least_change_taken_as_resolved": "4%"}, "mean coordination number": {"bar": "missed, with an error in a change of 13% (15% among films), against a bar of 10% and 69% for predicting no change", "least_change_taken_as_resolved": "17%"}}}, "atoms_in_the_cell": {"La": 8, "Mg": 9, "O": 61, "Si": 20}, "density_g_per_cm3": 3.546, "youngs_modulus_gpa": 84.58, "mean_coordination": 4.784, "mean_bond_length_angstrom": 1.986, "formation_energy_ev_per_atom": -3.178, "static_dielectric_constant": 8.134, "refractive_index": 1.664, "tauc_gap_ev": 6.682, "bulk_modulus_gpa": 57.311, "shear_modulus_gpa": 33.723, "electronic_dielectric_constant": 2.729, "hse06_gap_between_levels_at_gamma_ev": 5.827, "failures": [], "structure_from_the_learned_potential": {"cubic_cell_side_angstrom": 11.034, "positions_angstrom": {"La": [[7.894, 7.352, 10.716], [0.809, 6.705, 0.773], [7.693, 1.134, 9.449], [0.297, 9.831, 9.891], [10.595, 1.924, 5.241], [3.976, 7.449, 5.814], [6.457, 9.11, 3.64], [8.933, 5.265, 2.374]], "Mg": [[6.859, 5.936, 7.761], [9.487, 5.658, 5.805], [2.924, 1.173, 4.055], [1.628, 9.78, 6.41], [6.69, 1.925, 4.559], [6.204, 1.998, 1.256], [0.409, 10.856, 2.175], [0.851, 6.786, 4.269], [3.562, 3.373, 0.528]], "O": [[3.421, 1.595, 8.133], [7.582, 1.742, 2.652], [3.197, 4.194, 3.125], [4.209, 9.502, 4.115], [6.35, 0.144, 5.258], [9.832, 2.403, 1.062], [8.092, 8.149, 2.021], [10.485, 7.355, 5.602], [2.182, 8.888, 11.03], [1.39, 2.494, 3.807], [4.169, 1.439, 0.559], [2.228, 5.817, 5.309], [3.327, 6.502, 8.989], [7.042, 5.424, 1.003], [2.158, 8.01, 7.263], [6.948, 10.39, 7.798], [9.55, 3.276, 3.461], [8.267, 2.437, 5.716], [8.846, 9.366, 9.345], [7.959, 5.916, 4.487], [5.879, 4.277, 4.138], [1.877, 8.546, 4.627], [4.379, 7.285, 0.217], [9.729, 6.223, 0.373], [8.229, 4.818, 6.981], [4.396, 10.644, 9.652], [2.624, 5.232, 0.193], [5.15, 3.544, 1.727], [2.221, 0.838, 5.86], [5.74, 5.872, 6.199], [6.025, 8.749, 5.943], [2.876, 8.118, 2.285], [1.525, 3.075, 1.309], [6.87, 2.591, 7.926], [6.426, 0.255, 0.225], [0.008, 4.372, 5.752], [10.823, 10.135, 5.953], [6.983, 2.998, 10.803], [4.38, 10.388, 7.079], [0.771, 1.98, 7.604], [0.766, 5.113, 2.819], [4.912, 4.732, 10.395], [0.739, 0.693, 0.473], [10.468, 7.192, 2.888], [4.682, 2.07, 3.893], [2.484, 3.473, 6.457], [1.291, 5.484, 7.755], [4.531, 9.77, 1.082], [7.218, 5.385, 9.542], [2.028, 10.454, 8.326], [10.063, 0.775, 3.158], [8.684, 8.823, 6.651], [5.577, 6.947, 3.877], [9.22, 9.173, 4.07], [2.123, 10.683, 3.044], [9.447, 2.841, 8.054], [7.065, 7.753, 8.435], [10.465, 9.318, 1.487], [0.716, 7.402, 9.452], [10.099, 0.756, 9.277], [0.335, 2.929, 10.034]], "Si": [[1.488, 4.787, 6.296], [4.695, 3.564, 3.249], [6.564, 4.553, 10.746], [7.929, 9.041, 8.049], [1.636, 3.773, 2.861], [3.495, 8.542, 0.808], [0.348, 2.241, 0.482], [9.574, 8.506, 2.581], [3.536, 10.999, 8.347], [3.818, 5.958, 10.44], [10.707, 2.148, 8.774], [5.914, 10.258, 6.487], [4.817, 0.051, 0.121], [9.19, 1.989, 2.554], [2.308, 1.973, 7.014], [1.805, 6.906, 8.377], [9.899, 8.872, 5.583], [2.758, 9.266, 3.483], [6.351, 5.772, 4.694], [8.102, 3.227, 7.129]]}}, "structure_relaxed_by_dft": {"cubic_cell_side_angstrom": 11.032, "positions_angstrom": {"La": [[7.905, 7.346, 10.712], [0.819, 6.713, 0.784], [7.695, 1.155, 9.449], [0.296, 9.83, 9.894], [10.594, 1.91, 5.231], [3.979, 7.452, 5.799], [6.478, 9.107, 3.659], [8.95, 5.268, 2.398]], "Mg": [[6.829, 5.922, 7.773], [9.491, 5.666, 5.836], [2.926, 1.179, 4.051], [1.629, 9.78, 6.406], [6.69, 1.918, 4.561], [6.195, 1.991, 1.26], [0.422, 10.86, 2.169], [0.847, 6.798, 4.281], [3.555, 3.372, 0.531]], "O": [[3.411, 1.596, 8.142], [7.57, 1.729, 2.647], [3.192, 4.194, 3.102], [4.216, 9.493, 4.121], [6.372, 0.137, 5.265], [9.813, 2.382, 1.043], [8.09, 8.164, 2.014], [10.487, 7.366, 5.616], [2.188, 8.877, 0.001], [1.388, 2.493, 3.806], [4.152, 1.438, 0.567], [2.227, 5.818, 5.296], [3.33, 6.505, 8.994], [7.058, 5.42, 1.023], [2.171, 8.009, 7.254], [6.939, 10.383, 7.818], [9.547, 3.264, 3.443], [8.272, 2.447, 5.7], [8.86, 9.339, 9.348], [7.966, 5.919, 4.504], [5.881, 4.28, 4.128], [1.871, 8.555, 4.632], [4.387, 7.281, 0.225], [9.739, 6.235, 0.394], [8.209, 4.824, 6.983], [4.392, 10.632, 9.653], [2.625, 5.229, 0.2], [5.152, 3.549, 1.713], [2.226, 0.835, 5.854], [5.724, 5.865, 6.196], [6.028, 8.738, 5.963], [2.873, 8.113, 2.293], [1.502, 3.081, 1.305], [6.863, 2.586, 7.913], [6.42, 0.259, 0.221], [0.005, 4.372, 5.754], [10.826, 10.149, 5.944], [6.985, 2.992, 10.812], [4.377, 10.396, 7.076], [0.768, 1.984, 7.589], [0.748, 5.117, 2.818], [4.92, 4.733, 10.397], [0.743, 0.689, 0.463], [10.471, 7.199, 2.893], [4.685, 2.07, 3.878], [2.488, 3.474, 6.45], [1.303, 5.484, 7.75], [4.534, 9.769, 1.091], [7.224, 5.381, 9.553], [2.016, 10.447, 8.328], [10.051, 0.755, 3.149], [8.677, 8.847, 6.648], [5.591, 6.954, 3.873], [9.214, 9.171, 4.069], [2.133, 10.685, 3.038], [9.438, 2.851, 8.048], [7.062, 7.74, 8.434], [10.474, 9.32, 1.48], [0.716, 7.405, 9.447], [10.099, 0.756, 9.26], [0.329, 2.934, 10.023]], "Si": [[1.491, 4.786, 6.289], [4.696, 3.57, 3.236], [6.568, 4.55, 10.763], [7.924, 9.035, 8.053], [1.625, 3.775, 2.856], [3.502, 8.537, 0.818], [0.338, 2.238, 0.471], [9.577, 8.514, 2.577], [3.527, 10.993, 8.35], [3.824, 5.954, 10.443], [10.702, 2.155, 8.757], [5.913, 10.254, 6.495], [4.81, 0.051, 0.123], [9.178, 1.974, 2.541], [2.311, 1.974, 7.007], [1.812, 6.908, 8.375], [9.895, 8.883, 5.584], [2.761, 9.268, 3.489], [6.353, 5.77, 4.693], [8.096, 3.229, 7.119]]}}, "run_times": ["melt and quench on the learned potential PET-MAD-S 1.6 (with VASP's single points, to correct its pressure), 6 runs (98 to 101 atoms): 6,302 to 7,683 s each on 4 vCPUs (AMD EPYC).", "r²SCAN+rVV10 relaxation in VASP, 6 runs (98 to 101 atoms): 430 to 1,941 s each on 16 vCPUs (AMD EPYC, Intel Xeon).", "r²SCAN response to a field in VASP, 4 runs (98 to 101 atoms): 2,170 to 2,863 s each on 16 vCPUs (AMD EPYC).", "r²SCAN+rVV10 force constants in VASP, 4 runs (98 to 101 atoms): 563 to 1,253 s each on 16 vCPUs (AMD EPYC, Intel Xeon).", "r²SCAN+rVV10 elastic constants in VASP, 6 runs (98 to 101 atoms): 872 to 1,918 s each on 16 vCPUs (AMD EPYC, Intel Xeon).", "HSE06 levels in VASP, 4 runs (98 to 101 atoms): 125 to 272 s each on 16 vCPUs (AMD EPYC, Intel Xeon).", "r²SCAN optical spectrum in VASP, 4 runs (98 to 101 atoms): 655 to 886 s each on 16 vCPUs (AMD EPYC).", "r²SCAN response to a field in VASP (again, by damped steps, as the Born charges had missed their sum rule), 2 runs (98 to 101 atoms): 2,298 to 2,636 s each on 16 vCPUs (AMD EPYC)."]}